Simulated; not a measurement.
{"formula": "LiGd2MoO6", "space_group": "C2/m", "property": "refractive index and optical absorption", "method": {"name": "r²SCAN+U by independent particles, moved to HSE06's gap, without excitons, local fields, phonons or spin–orbit coupling", "program": "dft", "known_error": "We have no test on magnets, and in our tests on 54 other crystals with direct gaps over 1.2 eV, it missed the refractive index measured below the gap by 3% on average."}, "notes": ["In a magnet one shift for all transitions is crude, and those within an ion's own shell, which colour many such crystals, are missing. r²SCAN+U misplaces the f levels of Gd, so the transitions from or to them are unreliable.", "The onsets share the error of HSE06's gap. In our one test on a magnet of a 4d or 5d metal HSE06's gap was about 2 eV wider than the measured one, and in 44 magnetic insulators of 3d metals it missed by 0.7 eV on average.", "The remaining notes are on the crystal's structure and ground state.", "The gap in r²SCAN+U may be too narrow, but a U on Mo or W can also open a gap in a crystal that is really a metal.", "r²SCAN+U can choose the wrong magnetic order, or give one to a crystal that really has none."], "caution": "Some of these results are doubtful; see the notes after them.", "structure": {"cell": {"a": 9.506, "b": 5.465, "c": 5.533, "beta": 123.99}, "sites": [["Li", "2a", 0, 0, 0], ["Gd", "4i", 0.2531, 0, 0.7867], ["Mo", "2d", 0, 0.5, 0.5], ["O", "4i", 0.2717, 0, 0.3916], ["O", "8j", 0.0687, 0.2539, 0.8153]], "relaxed_in": "r²SCAN+U (U = 2.7 eV on Mo)", "starting_structure": "a calculated one from the Alexandria database"}, "values": {"refractive_index_at_long_wavelengths": 2.24, "electronic_permittivity": 5.04, "refractive_index_at_589_nm": 2.35, "refractive_index_at_589_nm_by_polarisation": {"along b": 2.31, "at 10° from c": 2.31, "at 24° from a": 2.41}, "birefringence_at_long_wavelengths": 0.128, "birefringence_at_589_nm": 0.105, "abbe_number": null, "onset_of_direct_absorption_at_1_per_μm_eV": 2.26, "onset_above_band_gap_eV": 0.36, "onset_of_direct_absorption_at_10_per_μm_eV": 3.86, "direct_absorption_at_589_nm_per_μm": 0.3, "efficiency_of_an_ideal_solar_cell_0.5_μm_thick_by_direct_absorption_percent": 7.3}, "ground_state": {"method": "r²SCAN+U", "program": "dft", "energy_above_hull_meV_per_atom": 70, "magnetic_order": "antiferromagnetic"}, "notes_on_the_results": {"notes": ["Every transition is moved up by 0.36 eV, which makes the least direct gap 1.91 eV, as in HSE06. That is also its band gap, to within 0.02 eV.", "The transition across r²SCAN+U's least direct gap is forbidden or nearly so: its Kane energy 2|p|²/m is under 0.01 eV. No transition at that point up to 3.0 eV higher has a mean Kane energy of 1 eV.", "Direct absorption that is under 1 per μm, but can still matter in a thick piece, begins at the least direct gap of 1.91 eV.", "Some polarisation reaches 1 per μm at 2.16 eV, but from 2.48 to 3.24 eV none does, and only at 3.60 eV do they all. The first polarisation lies along b and the last at 15° from c, 90° apart. In between, the strongest absorption falls back to 0.08 per μm, at 3.20 eV.", "Up to 9 eV, the mean ε₂, smoothed by 0.1 eV, has peaks of 0.17 at 2.3 eV, 4.5 at 4.8 eV, 4.3 at 5.4 eV and 7.4 at 8.6 eV.", "Light of 589 nm lies above the direct gap, so the index there is the real part of a complex one, which we haven't tested and which can change fast with the wavelength. The mean index rises by 0.0317 from 656 to 486 nm, for an Abbe number of 42.5, which doesn't count, since the crystal absorbs at or near those wavelengths.", "Sunlight (AM1.5G) offers 16.9 mA/cm² above the band gap of 1.90 eV, of which a film 500 nm thick on a mirror, with no reflection at its front, absorbs 5.1. With only the radiative loss of a perfect absorber with that gap, a film's efficiency would be 7.3%.", "A weaker band lies below the main absorption, and the onset at 1 per μm may be either's.", "HSE06 can hold up moments and open a false gap in a compound of a 4d or 5d metal that is really a metal, as many ruthenates and molybdates are.", "The remaining notes are on the crystal's structure and ground state.", "Another structure of this formula, one built by analogy with a form of LiLa₂MoO₆, in space group P2_1/c, lies 48 meV per atom below the crystal."]}, "run_times": {"this_property": ["HSE06 single point with band energies, 2 runs (20 atoms, 32 k-points, bands at 1 k-point, spin-polarised): 44 to 45 s each on 16 vCPUs (Intel Xeon).", "PBEsol+U single point, 2 runs (20 atoms, 15 k-points, spin-polarised): 6 to 8 s each on 4 vCPUs (Intel Xeon).", "PBEsol+U search for the lowest filling of the orbitals (20 atoms, 15 k-points, spin-polarised, light settings): 63 s on 4 vCPUs (Intel Xeon).", "r²SCAN+U single point with independent-particle optics (20 atoms, 192 k-points, 202 bands, k·p interpolation between the k-points, spin-polarised): 2.0 min on 16 vCPUs (Intel Xeon).", "r²SCAN+U single point with independent-particle optics (20 atoms, 192 k-points, 1 k-point for the optics, 86 empty bands, spin-polarised): 37 s on 16 vCPUs (Intel Xeon).", "Together these used 72 vCPU-minutes."]}}